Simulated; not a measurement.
{"formula": "Ac2NpO5", "space_group": "C2/c", "property": "orbital make-up of the electronic states", "method": {"name": "r²SCAN+U (U = 1 eV on Np), with Löwdin's projections of the states", "program": "dft", "known_error": "We haven't tested it with a U on an f shell, and without a U another choice of orbitals often changes a share by 10 to 60% of itself, and typically moves a centre by 0.1 eV, or by 0.3 for an early metal's d and 0.7 for a metal's p."}, "notes": ["The DFT code projects the states on free atoms' orbitals, made orthogonal by Löwdin's method, and our own script averages over energy, so counts and shares are approximate.", "A shell's centre is the mean energy of the middle 80% of its filled states, over all its element's atoms, and its marks are the means around their 10% and 90% points. Its count includes its share of the bonds, so a formally empty shell has one too.", "What a shell has below the lowest energy that is counted, as in the 2s bands of N, O and F, is left out, so its count can be short.", "Energies are from the valence-band top, and states are counted down to −12 eV. A shell may have gaps between its marks, so its centre is a mean and needn't be a level. Weight in a distant band can pull a mark far out, and the centre too.", "The U lowers the filled states of the shell that it acts on and raises the empty ones, so these figures depend on its size.", "In reality the 5f states of Np are much changed by spin–orbit coupling and by correlation, which are left out, so their figures are only a rough guide.", "The shares of the highest filled and the lowest empty state are means over any states that are degenerate with them. Those within 0.3 eV can differ, since a flatter band nearby can outweigh that state.", "The d shells of Ac and Np are wide enough to take in part of the neighbours' states, so their weight in the filled states can be too high.", "The f shell of Ac is empty in the free atom, so its count is mixed in from other states, and its weight in the filled states depends much on the projection.", "r²SCAN puts the empty f levels of Ac too low, so their share of the lowest empty states can be too high.", "The remaining notes are on the crystal's structure and ground state.", "The ground state's moments on neptunium are the spins alone, without the orbital moments that spin–orbit coupling brings. The real moments on neptunium, and their order, may be quite different, or they may vanish.", "With spin–orbit coupling a gap in r²SCAN+U is usually too narrow, so it needn't be nearer the real one than the gap without.", "r²SCAN+U can choose the wrong magnetic order, or give one to a crystal that really has none."], "caution": "Some of these results are doubtful; see the notes after them.", "values": {"filled_shells": {"Ac 6d": {"electrons_per_atom": 1.1, "centre_eV": -3.57, "lower_mark_eV": -4.5, "upper_mark_eV": -2.5}, "Ac 5f": {"electrons_per_atom": 0.4, "centre_eV": -2.98, "lower_mark_eV": -4.2, "upper_mark_eV": -2.1}, "Np 6d": {"electrons_per_atom": 1.4, "centre_eV": -3.91, "lower_mark_eV": -4.6, "upper_mark_eV": -2.8}, "Np 5f": {"electrons_per_atom": 3.8, "centre_eV": -1.0, "lower_mark_eV": -3.2, "upper_mark_eV": -0.1}, "O 2p": {"electrons_per_atom": 4.7, "centre_eV": -3.14, "lower_mark_eV": -4.3, "upper_mark_eV": -2.1}}, "shares_within_0.3_eV_of_the_valence_band_top_percent": {"Np 5f": 80, "O 2p": 17, "Ac 6d": 1, "Ac 5f": 1, "the rest": 1}, "shares_within_0.3_eV_of_the_conduction_band_bottom_percent": {"Np 6d": 17, "Ac 6d": 16, "Ac 5f": 8, "O 2p": 6, "Np 5f": 2, "the rest": 51}, "shares_of_the_highest_filled_state_percent": {"Np 5f": 77, "O 2p": 19, "Ac 6d": 2, "Ac 5f": 1, "the rest": 1}, "shares_of_the_lowest_empty_state_percent": {"Np 6d": 17, "Ac 6d": 15, "Ac 5f": 7, "O 2p": 5, "the rest": 56}, "other_spins_edge_below_the_valence_band_top_eV": 1.77, "other_spins_edge_above_the_conduction_band_bottom_eV": 0.12, "top_and_bottom_have_opposite_spins": false}, "structure": {"cell": {"a": 12.472, "b": 5.895, "c": 8.261, "beta": 110.19}, "sites": [["Ac", "8f", 0.1719, 0.4726, 0.333], ["Np", "4a", 0, 0, 0], ["O", "4e", 0, 0.1672, 0.25], ["O", "8f", 0.14, 0.2416, 0.0354], ["O", "8f", 0.1532, 0.2473, 0.6029]], "relaxed_in": "r²SCAN+U (U = 1 eV on Np)", "starting_structure": "a calculated one from the Alexandria database"}, "ground_state": {"method": "r²SCAN+U", "program": "dft", "energy_above_hull_meV_per_atom": 38, "magnetic_order": "ferromagnetic", "kind_of_order_is_decided_in_this_method": false}, "notes_on_the_results": {"notes": ["The rest of the states lies in shells that aren't named, such as most elements' outer s, or in no orbital, as between the atoms. At the conduction-band bottom it is so large that the named shells are a poor description. Most metals' empty p shells aren't projected on, so their neighbours' counts and shares take in part of that weight.", "The remaining notes are on the crystal's structure and ground state.", "The magnetic order is undecided, since the lowest states are too close to rank with confidence.", "The gap depends on the order: in r²SCAN+U and on the same k-points, another state, with opposed spins and no net moment, has a gap that is 0.07 eV wider.", "The electrons with a U may settle in several states, and this is the lowest that a search found in this cell."]}, "run_times": {"this_property": ["r²SCAN+U single point with density of states (16 atoms, 100 k-points, 847-point k-mesh for the density of states, spin-polarised): 73 s on 16 vCPUs (AMD EPYC)."]}}